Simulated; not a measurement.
{"formula": "Ca5P3H", "space_group": "P6_3/mcm", "property": "surface energy and band edges", "of": {"face": "(1 0 -1 0)", "termination": "P, with Ca at 0.41 Å beneath it as cut"}, "method": {"name": "r²SCAN on a slab, with HSE06 for the band edges that are marked so", "program": "dft", "known_error": "In our tests on ten faces, ionisation energies were on average 0.4 eV off in HSE06 and 0.8 in r²SCAN, and up to 1.1 and 1.7 too low (MgO), and seven faces' affinities 0.3 and 0.4 eV off on average, and up to 0.9 and 1.2; the surface energy is untested."}, "notes": ["The band edges are the crystal's own, and leave out the face's states in the gap.", "The cut breaks 22.2 Ca–P (2.97 to 3.03 Å) bonds per nm², for the two new faces together.", "The slab is bare and stoichiometric. A learned potential (PET-OMat) chose its cut and starting positions, from which r²SCAN relaxed it, with its middle held. A reconstruction may have been missed."], "values": {"surface_energy_J_per_m2": 0.99, "ionisation_energy_eV": 4.1, "electron_affinity_eV": 3.11, "ionisation_energy_hse06_eV": 4.2, "electron_affinity_hse06_eV": 2.88, "gap_at_face_eV": 0.64, "empty_surface_states_below_conduction_bottom_eV": 0.35, "tensile_surface_stress_averaged_over_directions_N_per_m": -0.1, "outer_atoms_move_out_from_slab_middle_A": {"P": -0.05}}, "structure": {"cell": {"a": 8.245, "c": 6.555}, "sites": [["Ca", "4d", "1/3", "2/3", 0], ["Ca", "6g", 0.2492, 0, 0.25], ["P", "6g", 0.6094, 0, 0.25], ["H", "2b", 0, 0, 0]], "relaxed_in": "r²SCAN", "starting_structure": "a calculated one from the Materials Project", "slab": {"atoms": 54, "thickness_A": 21.4, "surface_cell": {"a": 6.55, "b": 8.24, "gamma": 90.0}}}, "ground_state": {"method": "r²SCAN", "program": "dft", "energy_above_hull_meV_per_atom": 0, "magnetic_order": "none"}, "notes_on_the_results": {"notes": ["The remaining notes are on the crystal's structure and ground state.", "At its size, the gap in r²SCAN is typically 20 to 40% too narrow, by our tests, and can be under half the real one."]}, "run_times": {"this_property": ["The learned potential PET-OMat, first guess at the structure, which DFT may not use (18 atoms): 8 s on 4 vCPUs (AMD EPYC).", "The learned potential PET-OMat, screening and relaxations of candidate slabs, 3 runs (at most 128 atoms): from 84 s (1 face) to 5.9 min (13 faces) on 16 vCPUs, summing to 9.7 min.", "r²SCAN relaxation in a fixed cell, 6 runs (cell with vacuum): from 41 s (36 atoms, 12 k-points, 4 steps) to 6.4 min (108 atoms, 6 k-points, 11 steps) on 16 vCPUs, summing to 16 min.", "r²SCAN single point, 13 runs: from 13 s (36 atoms, 48 k-points) to 8.3 min (90 atoms, 42 k-points, cell with vacuum) on 16 vCPUs, summing to 27 min.", "r²SCAN single point, 3 runs: from 36 s (36 atoms, 6 k-points, cell with vacuum) to 43 s (18 atoms, 84 k-points) on 4 vCPUs (Intel Xeon), summing to 2.0 min.", "r²SCAN single point with band energies, 2 runs (cell with vacuum): 67 s (54 atoms, 20 k-points, bands at 20 k-points) and 4.7 min (180 atoms, 6 k-points, bands at 14 k-points) on 16 vCPUs (AMD EPYC).", "r²SCAN single point with band energies, 2 runs (18 atoms, bands at 1 k-point): 22 s (4×4×4 k-mesh) and 22 s (80 k-points) on 4 vCPUs (Intel Xeon).", "HSE06 single point with band energies (18 atoms, 4×4×4 k-mesh, bands at 1 k-point): 38 s on 16 vCPUs (Intel Xeon).", "HSE06 single point, 2 runs (cell with vacuum): 56 s (36 atoms, 6 k-points) and 14 min (108 atoms, 4 k-points) on 16 vCPUs (Intel Xeon).", "Together these used 20 vCPU-hours.", "These runs were for 5 cuts of its faces together."]}}